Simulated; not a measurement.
{"defect": "interstitial O", "place": "4.7 Å into the amorphous ZrO₂ from interface 3, the second interface of SiO₂ with ZrO₂", "stack": "ZrO₂/SiO₂ on Si(001)", "series": ["interstitial O in a stack of ZrO₂/SiO₂ on Si(001), by its depth at interface 3, the second interface of SiO₂ with ZrO₂"], "model": "The clean cell has 289 atoms and is 10.9 × 10.9 Å in the plane. It repeats 16 Å of Si, 6 Å of amorphous SiO₂, 10 Å of amorphous ZrO₂ and 6 Å of amorphous SiO₂, with no vacuum. The cell is a periodic stack of 16 Å of Si(001), at its own r²SCAN lattice in the plane, and 10 Å of amorphous ZrO₂, of about 5.5 g/cm³, with 6 Å of amorphous SiO₂ between them on each side. The channel's two faces have 24 Si–O and 4 Si–H bonds, and 2 Si–Si between their own atoms. The film has just enough oxygen to close every shell. The learned potentials NEP89 and PET-MAD melted the film and cooled it over about 160 ps, with restraints that kept the faces' chosen bonds, the layers and a small dipole, and kept it from crystallising. It was chosen from several such quenches for a clean gap and a weak field in the channel, in r²SCAN, as HfO₂/SiO₂ on Si(001), whose elements were then changed. r²SCAN made and undid 12 defects in it, to let it settle, and relaxed its atoms and its period. A real interface has many local structures, and this is only one model.", "method": "Plane-wave PAW DFT in our DFT code, with waves that fade out about a cutoff of 510 eV and end at 561, the one k-point (¼, ¼, ¼) and 0.01 eV of Gaussian smearing. The meta-GGA r²SCAN and the screened hybrid HSE06 each relaxed all the atoms, at a fixed lattice. The learned potential PET-MAD, which knows no charge, relaxed 130 starts near this site and proposed 31 forms. Rough neutral single points, and then the relaxed states' orbitals, suggested which charges could be stable with the Fermi level between about -1.6 and 2.7 eV on HSE06's scale below. No charge past ±4 was tried, nor past ±2 in a cell that differs from the clean one only by an O atom or an added H. r²SCAN relaxed the likeliest forms, and some that were built by rule, with the charge 0, −1 or −2. In each charge that it held, it also relaxed any new form among the lowest two that another learned potential found from those forms and 32 or more distortions. That search had two rounds, whose starts and forms are counted together, repeats included. The second had more and other distortions, and handed up to twice as many forms to r²SCAN. HSE06 relaxed the lowest of them and further starts, with the charge −1 or −2. Each charge's lowest state was then solved again, in every functional, with a free spin and a search for lower electronic states. A charge counts only if it stays at the defect. Its periodic images are removed by this study's own solution of Komsa and Pasquarello's model, with a Gaussian charge and a fitted dipole between layers of calculated permittivity, lined up at the far atoms. As a check, HSE06 relaxed each state again in a cell of twice the area, without that search. A layer's band edges are calculated apart, in the same functional on a k-mesh, and lined up by the potential at its inner atoms. They are the bulk material's, and lack a thin layer's confinement, though a monolayer's are those of the lone sheet. A crystal's have r²SCAN's shift from spin–orbit coupling, which nothing else has, and a glass's lie in the tails of its bands. No energy has vibrations or temperature.", "known_errors": "Against 10 measured levels of dangling bonds at Si and SiC under SiO₂, HSE06 was 0.58 eV off on average (28% of the gap). That failed our check, as it did no better between like cases than predicting no change. On Si its +1/0 levels were on average 0.31 eV too low (28%), and its 0/−1 levels 0.13 eV too high (12%). On SiC those of a C adatom over a second-layer C, which may not be the measured centre, were 2.01 eV too high (62%). Against 46 measured levels of main-group defects in bulk crystals, placed in the middle of such stacks' channels, HSE06 gave a value for 43, and was 0.13 eV off on average (7% of the gap). That missed our marks, but beat predicting no change between like cases. Against 24 measured levels of transition metals placed likewise, HSE06 was 0.18 eV off on average (13% of the gap). That passed our check. Against 9 measured levels in insulators, which are less surely assigned, HSE06 gave a value for 7, and was 0.54 eV off on average (8% of the insulator's calculated gap), mostly too low. That missed our marks, but beat predicting no change between like cases. Against 36 measured valence offsets at insulators, HSE06 was 0.73 eV off on average (36% of their size), mostly too low. That missed our marks, but beat predicting no change between like cases. HSE06's isotropic hyperfine couplings were a median of 22% from 9 measured ones. That missed our marks, but beat predicting no change between like cases. This stack's HSE06 barrier for holes from Si into amorphous SiO₂, as a mean over its interfaces, is 0.61 eV (14%) under the median of 4 laboratories' measurements. This stack's HSE06 barrier for electrons from the valence edge of Si into amorphous SiO₂, as a mean over its interfaces, is 0.63 eV (15%) under the median of 2 laboratories' measurements. A 4×4 k-mesh moved r²SCAN's formation energies of seven defects by up to 0.03 eV (about 1%) in a stack on Si that is 12 Å wide, and a Si vacancy's by 0.18 eV (about 5%) in one of 11 Å. The search for forms had one round unless the method says two, and it can miss a lower one, above all in a glass. After one round, a harder search put some charge over 0.1 eV lower in r²SCAN in 18 of 70 random defects, by 0.55 eV on average (19% of those formation energies) and up to 1.3. After two, a third round did so in 8 of 50 others, by 0.47 eV on average (23% of those formation energies) and up to 1.0. A state with fewer than two unpaired electrons had our DFT code's light search for lower electronic states, and its standard one lowered none of 180 such states. In 139 defects, VASP's r²SCAN levels on the same structures differed by 0.02 eV on average (0.8% of the first layer's HSE06 gap).", "notes": ["In HSE06's charge −2 the stack has rebonded well beyond the defect, and an atom over 5 Å away has moved by over 1 Å. Its energy and levels include that rearrangement.", "In HSE06's charge −2 the added atom has displaced one of the stack's own, which leaves O137 as the interstitial. ", "A cell of twice the area moves HSE06's energy of charge −2 by +0.27 eV, so the values aren't converged to better than that.", "None of the other charges that were tried gave HSE06 a deep level in that range. This cell can't show a shallow level.", "The defect may have further levels in its own layer's wider gap, since a charge whose orbital lies in the bands of Si can't be kept on it here."], "conventions": "Edges, levels and orbitals count from each functional's own valence edge of Si, where that layer comes nearest to the defect. A formation energy has the Fermi level there, and exchanges atoms with O₂ molecules. Atoms keep their numbers in the clean stack. The near atoms' places count from the defect's centre, with z across the layers. Each is at its periodic image nearest that, so a bond may cross the cell's edge. An IAO charge is an atom's charge in our DFT code's intrinsic atomic orbitals.", "band_edges_eV": {"HSE06": {"Si": {"valence": 0.0, "conduction": 1.13}, "amorphous ZrO₂": {"valence": -3.28, "conduction": 1.78}, "amorphous SiO₂": {"valence": -3.85, "conduction": 3.62}}, "HISS": {"Si": {"valence": 0.0, "conduction": 1.41}, "amorphous ZrO₂": {"valence": -3.7, "conduction": 2.16}, "amorphous SiO₂": {"valence": -4.37, "conduction": 4.17}}, "TASK": {"Si": {"valence": 0.0, "conduction": 1.0}, "amorphous ZrO₂": {"valence": -3.05, "conduction": 1.63}, "amorphous SiO₂": {"valence": -3.62, "conduction": 4.88}}, "r²SCAN": {"Si": {"valence": 0.0, "conduction": 0.76}, "amorphous ZrO₂": {"valence": -2.82, "conduction": 1.18}, "amorphous SiO₂": {"valence": -3.26, "conduction": 3.1}}, "G₀W₀ from HSE06, in the bulk crystal, on HSE06's scale, with no like correction to the defect's levels": {"known_error": "G₀W₀'s edges aren't shown to be better than the hybrids'. It has no vertex terms or vibrations, its gap of Si is 1.41 eV, or 26% over the 1.12 measured at room temperature, and a start from r²SCAN made seven crystals' gaps 6 to 15% narrower.", "Si": {"valence": -0.55, "conduction": 0.86}}}, "lowest held charges as the Fermi level rises through the gap of Si": {"HSE06": ["−2"], "HISS": ["−2"], "TASK": ["−2"], "r²SCAN": ["−2"]}, "charge_states": [{"charge": "−2", "formation_energy_eV": {"HSE06": -2.63, "HISS": -2.47, "r²SCAN": -3.23}, "in_HSE06": {"net_spin_moment_mu_B": 0, "atoms": [{"atom": "O290", "bonds_angstrom": {"Si181": 1.615, "Zr250": 2.159, "Zr148": 2.264}, "bond_angles_degrees": [103.2, 124.6, 132.2], "iao_charge": -0.87}, {"atom": "Zr126", "bonds_angstrom": {"O227": 1.967, "O159": 1.977, "O219": 2.093, "O188": 2.125, "O187": 2.296, "O133": 2.4}, "iao_charge": 1.56, "iao_charge_in_the_clean_stack": 1.58}, {"atom": "O137", "bonds_angstrom": {"Zr174": 2.062, "Zr283": 2.078, "Zr204": 2.144}, "bond_angles_degrees": [102.7, 127.1, 128.8], "iao_charge": -0.8, "iao_charge_in_the_clean_stack": -0.81}, {"atom": "Zr148", "bonds_angstrom": {"O188": 2.056, "O279": 2.069, "O159": 2.156, "O172": 2.174, "O165": 2.206, "O290": 2.264, "O146": 2.273}, "iao_charge": 1.63, "iao_charge_in_the_clean_stack": 1.63}, {"atom": "O159", "bonds_angstrom": {"Zr126": 1.977, "Zr148": 2.156, "Zr204": 2.348}, "bond_angles_degrees": [94.8, 107.4, 142.7], "iao_charge": -0.78, "iao_charge_in_the_clean_stack": -0.85}, {"atom": "Si181", "bonds_angstrom": {"O235": 1.595, "O290": 1.615, "O267": 1.636, "O209": 1.645}, "bond_angles_degrees": [102.5, 107.2, 108.3, 110.2, 112.4, 115.2], "iao_charge": 1.77, "iao_charge_in_the_clean_stack": 1.77}, {"atom": "Zr250", "bonds_angstrom": {"O210": 1.984, "O280": 2.037, "O146": 2.086, "O290": 2.159, "O178": 2.213, "O153": 2.235, "O258": 2.709}, "iao_charge": 1.68, "iao_charge_in_the_clean_stack": 1.68}, {"atom": "O173", "bonds_angstrom": {"Si135": 1.626, "Zr140": 1.959}, "bond_angles_degrees": [131.2], "iao_charge": -0.85, "iao_charge_in_the_clean_stack": -0.86}], "new_bonds_angstrom": {"O121–Zr239": 2.68, "Zr126–O159": 1.98, "O137–Zr174": 2.06, "O137–Zr283": 2.08, "Zr148–O290": 2.26, "O159–Zr204": 2.35, "Si181–O290": 1.61, "Zr250–O290": 2.16}, "broken_bonds_angstrom": {"Zr126–O137": 3.53, "O137–Zr148": 3.54, "O159–Si181": 3.92, "O159–Zr250": 4.42, "O173–Zr208": 3.54, "Zr174–O279": 3.12, "Zr176–O200": 3.21, "Zr239–O273": 3.14, "Zr239–O286": 3.15}, "largest_move_of_a_host_atom_angstrom": {"within 5 Å": 3.04, "beyond": 2.31}, "included_correction_for_periodic_images_eV": -0.67, "near_atoms_angstrom": {"O290": [0.0, 0.0, 0.0], "Si181": [-1.02, 0.07, 1.25], "Zr250": [2.06, 0.66, 0.06], "Zr148": [-0.25, -0.7, -2.14], "O146": [1.45, 0.78, -1.93], "O210": [1.98, -0.81, 1.39], "O235": [-2.34, 0.86, 0.83], "O188": [-2.11, -0.96, -1.3], "O267": [-1.61, -1.4, 1.66], "O209": [-0.42, 0.75, 2.61], "O280": [1.28, 2.38, 0.83], "O159": [-0.36, -2.73, -1.42], "O165": [-0.89, 1.32, -2.74], "O153": [3.36, -0.77, -1.06], "Zr202": [-3.52, 0.42, -1.08], "Zr126": [-2.17, -2.99, -0.66], "Si211": [2.56, -2.29, 1.66], "O172": [1.4, -1.52, -3.28], "O279": [-1.33, -1.21, -3.83], "O178": [3.73, 2.01, -0.47], "O133": [-3.91, -1.72, 0.4], "O258": [4.0, 1.01, 1.91], "O187": [-2.62, -3.59, 1.51], "O219": [-1.34, -4.88, -0.34], "O227": [-3.07, -3.74, -2.24], "Zr204": [-0.11, -4.96, -2.09], "O137": [-0.73, -3.8, -3.78], "Zr174": [1.06, -3.09, -4.52], "Zr283": [-2.63, -3.15, -4.29], "Si135": [-2.63, 4.74, -9.45], "Zr140": [0.17, -4.69, -10.28], "O173": [-1.68, -5.3, -10.46]}}, "change of HSE06's formation energy in a cell of twice the area, eV": 0.27, "higher_forms_without_the_electronic_search": {"r²SCAN": [{"eV_higher": 0.32, "net_spin_moment_mu_B": 0, "new_bonds_angstrom": {"Zr126–O159": 1.99, "O137–Zr283": 2.1, "Zr148–O290": 2.21, "O165–Zr274": 2.31, "Si181–O290": 1.62, "Zr250–O290": 2.16}, "broken_bonds_angstrom": {"Zr126–O133": 2.91, "Zr126–O207": 3.49, "O137–Zr148": 3.8, "O159–Si181": 3.82, "O159–Zr250": 4.2, "O173–Zr208": 3.08, "Zr239–O273": 2.87}}, {"eV_higher": 2.15, "net_spin_moment_mu_B": 0, "new_bonds_angstrom": {"Zr148–O290": 2.46, "Si181–O290": 1.59, "Zr250–O290": 2.15}, "broken_bonds_angstrom": {"O159–Si181": 3.41}}, {"eV_higher": 2.42, "net_spin_moment_mu_B": 0, "new_bonds_angstrom": {"Zr266–O290": 1.78}}]}}], "to_add_to_HSE06's_formation_energies_eV": {"with O from amorphous ZrO₂ that is in equilibrium with the element Zr": 5.16, "with O from amorphous SiO₂ that is in equilibrium with the element Si": 4.29}, "charges_tried_and_not_held": {"HSE06": {"−1": "a hole lay in the stack's own filled states, wholly or in part"}, "r²SCAN": {"−1": "a hole lay in the stack's own filled states, wholly or in part"}}, "agreement_of_the_functionals": {"formation_energies_of_one_sign": "1 of 1"}, "run_times": ["r²SCAN relaxation in our DFT code, 15 runs (289 to 290 atoms): 106 to 475 s each on 16 vCPUs (AMD EPYC, Intel Xeon).", "search of the defect's forms with the learned potential PET-MAD, 2 runs (290 atoms): 538 to 768 s each on 16 vCPUs (AMD EPYC, Intel Xeon).", "r²SCAN single point with a search for lower states in our DFT code, 2 runs (289 to 290 atoms): 267 to 470 s each on 16 vCPUs (AMD EPYC, Intel Xeon 6975P-C).", "r²SCAN rough single points on the proposed forms in our DFT code, 8 runs (290 atoms): 134 to 349 s each on 16 vCPUs (AMD EPYC, Intel Xeon).", "relaxations with a learned potential, and not DFT, 2 runs (290 atoms): 10 to 11 s each on one shared H100.", "r²SCAN relaxation in our DFT code, 2 runs (289 to 290 atoms): 24 s each on one H100.", "r²SCAN single point with a search for lower states in our DFT code (290 atoms): 20 s on one H100.", "HSE06 relaxation in our DFT code (289 atoms): 528 s on 32 vCPUs (AMD EPYC).", "HSE06 single point with a search for lower states in our DFT code (289 atoms): 1,065 s on 32 vCPUs (AMD EPYC).", "HSE06 relaxation in our DFT code, 4 runs (290 to 579 atoms): 35 to 60 s each on one H100.", "HSE06 single point with a search for lower states in our DFT code (290 atoms): 59 s on one H100.", "HISS single point with a search for lower states in our DFT code (290 atoms): 90 s on one H100.", "HISS single point with a search for lower states in our DFT code (289 atoms): 1,199 s on 32 vCPUs (AMD EPYC).", "TASK single point with a search for lower states in our DFT code (290 atoms): 19 s on one H100.", "TASK single point with a search for lower states in our DFT code (289 atoms): 371 s on 16 vCPUs (AMD EPYC)."]}